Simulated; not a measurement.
{"title": "CH₃* + H* → CH₄(g), at the two atoms of one dimer (Ge–CH₃ and Sn–H) on otherwise H-covered Ge(001)-2×1", "sort": "recombinative desorption", "process": "epitaxy on Ge from the vapour, or its doping, pretreatment or contamination", "equation": "CH₃* + H* → CH₄(g)", "surface": "H-covered Ge(001)-2×1: rows of dimers, eight to a cell. Each dangling bond bears H, except at the reacting site. The site is the two atoms of one dimer (Ge and Sn), of which the first bears CH₃ and the second H. In the equation, * marks a group on the surface.", "series": [{"series": "recombinative desorption, as the reaction changes (crystal: Ge; face: (001)-2×1; cover of the other sites: H; site: the two atoms of one dimer; site's atoms: Ge and Sn)", "what_changes": "the reaction", "here": "CH₃* + H* → CH₄(g), at the two atoms of one dimer (Ge–CH₃ and Sn–H)"}, {"series": "recombinative desorption, as the site's atoms change (reaction: CH₃* + H* → CH₄(g); crystal: Ge; face: (001)-2×1; cover of the other sites: H; site: the two atoms of one dimer)", "what_changes": "the site's atoms", "here": "at the two atoms of one dimer (Ge–CH₃ and Sn–H)"}, {"series": "recombinative desorption, as the cover of the other sites changes (reaction: CH₃* + H* → CH₄(g); crystal: Ge; face: (001)-2×1; at the two atoms of one dimer (Ge–CH₃ and Sn–H))", "what_changes": "the cover of the other sites", "here": "H"}, {"series": "recombinative desorption, as the face changes (reaction: CH₃* + H* → CH₄(g); crystal: Ge; cover of the other sites: H; site's atoms: Ge and Sn)", "what_changes": "the face", "here": "(001)-2×1, at the two atoms of one dimer (Ge–CH₃ and Sn–H)"}, {"series": "recombinative desorption, as the site changes (reaction: CH₃* + H* → CH₄(g); crystal: Ge; face: (001)-2×1; cover of the other sites: H; site's atoms: Ge and Sn)", "what_changes": "the site", "here": "at the two atoms of one dimer (Ge–CH₃ and Sn–H)"}], "method": {"slab": "The slab has 7 atomic layers, and was built at the bulk's r²SCAN+rVV10 lattice constants. Its lowest two layers are held, as is the underside's ending of H. The top's reconstruction and cover were chosen, and weren't tested against others. For this record DFT relaxed all but the 64 held atoms of the slab's 163 (SnGe₁₁₁CH₅₀), in a periodic cell of 16.00 by 16.00 Å at 90° (2.56 nm²) that is 25 Å high.", "dft": "Plane-wave PAW DFT in our DFT code, with a cutoff of 510 eV (around which the plane waves fade out), the single k-point (0.25, 0.25), Gaussian smearing of 0.02 eV and a dipole correction. Each gas is one molecule in a box, at the same cutoff. Structures were converged on r²SCAN+rVV10's own forces, to 0.03 eV/Å unless a doubt says otherwise, by our optimiser, in which a learned potential only chooses the next point. Each energy is then a single point with a search for lower electronic states, magnetic ones included. The values in HSE06-D3(BJ), rev-vdW-DF2 and RPBE are such single points on r²SCAN+rVV10's structures, and not those methods' own minima or saddles. RPBE has no dispersion term, so can put a state that dispersion binds, as it does a large adsorbed molecule, far too high. The values on a finer k-mesh are single points on the same structures. VASP 6.6.1 repeated r²SCAN+rVV10's single points, with its own PAW datasets and a cutoff of 600 eV.", "search": "Paths were searched with the potential PET-MAD (PET-MAD-S 1.6, learned from r²SCAN without spin), with D3(BJ) added. From 2 choices of reacting atoms it relaxed 192 poses with the bonds half made, tried to climb from 10 of them to saddles, and drove the bonds from 20 other starts, and found 16 paths, repeats included. One of the lowest paths was then tried in DFT. Each saddle has a negative curvature in DFT, and was followed down on both sides. A lower path, or another reaction altogether, may exist.", "clusters": "A value “on a cluster” is the slab's in HSE06-D3(BJ), plus the named method's less HSE06-D3(BJ)'s on CH16Ge8Sn, which is cut from each structure around the reacting atoms, with H on its 12 cut bonds. A gas is its own cluster. Those runs are our DFT code's, all-electron and scalar-relativistic, with the functionals in x2c-TZVPPall with added diffuse functions, and with no counterpoise correction. Whatever the cluster leaves out, such as most of a molecule's binding by dispersion, stays the hybrid's. As a test of the cut, the change from r²SCAN+rVV10 to HSE06-D3(BJ) in the barrier differs by 0.00 eV between cluster and slab, or 0% of that value.", "zero_point_terms": "They are harmonic, from the vibrations of 11 atoms at and around the reacting bonds, with all the others held. Each is for r²SCAN+rVV10's own states, and needn't suit a method whose value is between others.", "warnings": "The optimiser's points go through the program's interface for dynamics, which can warn of a trajectory's energy whenever the search jumps to an unrelated structure. A real change of electronic state at a given structure shows against its single point, and is then listed as a doubt."}, "known_errors": ["This sort of step missed our check against measurements. Against 6 measured barriers to the desorption of H₂ from Si, Ge and diamond, and of HCl and HBr from Ge, with zero-point terms added and the lowest of our mechanisms for each, r²SCAN+rVV10 was off by 0.33 eV on average (15% of their mean size), and too high in 4. On the same structures the error was 0.34 eV (15%) in HSE06-D3(BJ), 0.43 eV (19%) in rev-vdW-DF2, 0.49 eV (21%) in RPBE. Of 8 differences over 0.3 eV between those cases, r²SCAN+rVV10 had the right sign in 8, and was off by 0.63 eV (39%) on average. Most of the references rest on desorption peaks with an assumed prefactor, and are uncertain by about 15%. The largest misses, on diamond, are each for one mechanism. ", "In 94 random steps of this kind, a second search with two to four times the tries found a path more than 0.1 eV lower, or one with no barrier, in 6, where barriers averaged 1.0 eV. Six slower ones hadn't ended, and neither search can find a mechanism that wasn't among its routes.", "On our structures, mostly of non-metals, VASP's single points repeated 133 of r²SCAN+rVV10's barriers to 0.008 eV on average (1% of their mean size), and 159 reaction energies to 0.012 eV (1%). A finer k-mesh moved such values by under 0.01 eV on average (under 1%), and by 0.17 eV at most.", "Energies are electronic ones, extrapolated to no smearing, with no zero-point, thermal or entropy terms and no spin–orbit coupling. They hold for this slab and coverage, and the slab's size wasn't varied for this case."], "doubts": ["Some of these results are doubtful; see the notes after them."], "reacting_bonds": {"site_and_mechanism": "the two groups join and leave", "bonds_to_form": ["C160–H159"], "bonds_to_break": ["Ge11–C160", "Sn12–H159"], "pairs_that_the_search_drew_together": ["Ge11–H159"]}, "outcome": "One saddle was found on the path.", "values": [{"quantity": "barrier", "definition": "The energy of the saddle less that of the surface before the step. The path itself starts 0.40 eV above the latter, and no barrier between those two was calculated.", "eV": {"r²SCAN+rVV10": 2.05, "HSE06-D3(BJ)": 2.1, "rev-vdW-DF2": 1.77, "RPBE": 1.82, "ωB97M-V on a cluster": 2.35, "r²SCAN+rVV10 on a finer k-mesh": 2.05, "r²SCAN+rVV10 in VASP": 2.03}, "agreement": "The slab's 3 methods with dispersion span 0.33 eV, or 16% of r²SCAN+rVV10's value.", "zero_point_term_to_add_eV": {"r²SCAN+rVV10": -0.05}}, {"quantity": "reverse barrier", "definition": "The energy of the saddle less that of the path's end.", "eV": {"r²SCAN+rVV10": 1.56, "HSE06-D3(BJ)": 1.65, "rev-vdW-DF2": 1.63, "RPBE": 1.7, "ωB97M-V on a cluster": 1.76, "r²SCAN+rVV10 on a finer k-mesh": 1.57, "r²SCAN+rVV10 in VASP": 1.56}, "agreement": "The slab's 3 methods with dispersion span 0.09 eV, or 6% of r²SCAN+rVV10's value.", "zero_point_term_to_add_eV": {"r²SCAN+rVV10": -0.13}}, {"quantity": "reaction energy", "definition": "The energy of the products apart less that of the surface before the step. It's negative where the step releases energy. The surface after is the lowest of 3 relaxed forms.", "eV": {"r²SCAN+rVV10": 0.67, "HSE06-D3(BJ)": 0.68, "rev-vdW-DF2": 0.3, "RPBE": -0.01, "ωB97M-V on a cluster": 0.82, "r²SCAN+rVV10 on a finer k-mesh": 0.67, "r²SCAN+rVV10 in VASP": 0.66}, "agreement": "The slab's 3 methods with dispersion agree on the sign, and span 0.38 eV, or 57% of r²SCAN+rVV10's value.", "zero_point_term_to_add_eV": {"r²SCAN+rVV10": 0.04}}, {"quantity": "reaction energy before anything leaves", "definition": "The energy of the path's end less that of the surface before the step.", "eV": {"r²SCAN+rVV10": 0.49, "HSE06-D3(BJ)": 0.46, "rev-vdW-DF2": 0.14, "RPBE": 0.12, "ωB97M-V on a cluster": 0.59, "r²SCAN+rVV10 on a finer k-mesh": 0.49, "r²SCAN+rVV10 in VASP": 0.47}, "agreement": "The slab's 3 methods with dispersion agree on the sign, and span 0.35 eV, or 71% of r²SCAN+rVV10's value. RPBE, without dispersion, has the same sign as r²SCAN+rVV10.", "zero_point_term_to_add_eV": {"r²SCAN+rVV10": 0.08}}, {"quantity": "desorption energy of what leaves", "definition": "The energy of the products apart less that of the path's end. It includes the surface's relaxation afterwards, and no barrier to it was searched for.", "eV": {"r²SCAN+rVV10": 0.18, "HSE06-D3(BJ)": 0.23, "rev-vdW-DF2": 0.16, "RPBE": -0.13, "ωB97M-V on a cluster": 0.23, "r²SCAN+rVV10 on a finer k-mesh": 0.18, "r²SCAN+rVV10 in VASP": 0.19}, "agreement": "The slab's 3 methods with dispersion agree on the sign, and span 0.07 eV, or 39% of r²SCAN+rVV10's value. RPBE, without dispersion, has the opposite sign to r²SCAN+rVV10.", "zero_point_term_to_add_eV": {"r²SCAN+rVV10": -0.03}}], "rate_constants": {"about": "log₁₀ of rates in s⁻¹ over one saddle at one site, by harmonic transition-state theory. Each takes its method's energies, and r²SCAN+rVV10's quantum vibrations of the atoms that the zero-point terms cover, with those under 50 cm⁻¹ raised to that. The spread is that of the methods with dispersion. It isn't the whole error, since tunnelling, other paths, anharmonic motion and the other atoms' entropy are left out. None is given where a barrier is too low for the theory, or from a molecule that the method binds by under 3kT. They haven't been checked against measurements, and aren't rates of growth or etching.", "tables": [{"of": "From the surface before the step over the saddle.", "rates": [{"celsius": 300, "log10_per_second": {"r²SCAN+rVV10": -4.2, "HSE06-D3(BJ)": -4.7, "rev-vdW-DF2": -1.8, "RPBE": -2.2, "ωB97M-V on a cluster": -6.9}, "spread_in_decades": 5.1}, {"celsius": 400, "log10_per_second": {"r²SCAN+rVV10": -1.6, "HSE06-D3(BJ)": -2.0, "rev-vdW-DF2": 0.5, "RPBE": 0.1, "ωB97M-V on a cluster": -3.8}, "spread_in_decades": 4.3}, {"celsius": 500, "log10_per_second": {"r²SCAN+rVV10": 0.4, "HSE06-D3(BJ)": 0.0, "rev-vdW-DF2": 2.2, "RPBE": 1.9, "ωB97M-V on a cluster": -1.6}, "spread_in_decades": 3.8}]}, {"of": "Backwards from the path's end over the saddle. The molecule can desorb instead, so this doesn't rank gases by how readily they react.", "rates": [{"celsius": 300, "log10_per_second": {"r²SCAN+rVV10": -1.3, "HSE06-D3(BJ)": -2.0, "rev-vdW-DF2": null, "RPBE": null, "ωB97M-V on a cluster": -3.0}}, {"celsius": 400, "log10_per_second": {"r²SCAN+rVV10": null, "HSE06-D3(BJ)": 0.0, "rev-vdW-DF2": null, "RPBE": null, "ωB97M-V on a cluster": -0.9}}]}]}, "states": {"about": "All of these are r²SCAN+rVV10's, unless a key names another method. An atom's number is its place in the cell, and a bonded neighbour is any atom within about 1.3 times the sum of the covalent radii, which at a saddle can be a mere contact. Energies count from the surface before the step, with any arriving gas far away. An imaginary wavenumber is from DFT's curvature along a direction that the optimiser's model gave, so its size is a lower limit. Stiff vibrations are the harmonic ones above 1300 cm⁻¹, of the atoms around the reacting bonds alone. Bader's charges are left out where their basins were doubtful, and on a slab with covalent bonds between like atoms, where their signs can mislead. Löwdin's are on another scale, and are too positive by the electrons that their orbitals miss, as their mean shows. A slab's gap and edges are those of the whole thin slab at its k-points, surface states and underside included, so they aren't the material's own. Those points omit Γ, so they can overstate even the slab's gap, and serve only to compare states. Where a molecule has no bound empty level, its LUMO is a state of its box. The dipole is the whole cell's, and is positive where its positive end is on top.", "in_order": [{"state": "the surface before the step", "is": "a minimum", "energy_eV": 0.0, "lengths_Å": {"C160–H159": 4.23, "Ge11–C160": 1.97, "Sn12–H159": 1.72, "Ge11–H159": 3.73}, "stiff_vibrations_per_cm": [1449, 1450, 1842, 3039, 3124, 3132], "bonded_neighbours_Å": {"Ge11": "C160 1.97, Ge23 2.45, Ge27 2.45, Sn12 2.68", "Sn12": "H159 1.72, Ge28 2.61, Ge24 2.61, Ge11 2.68", "H159": "Sn12 1.72", "C160": "H162 1.09, H163 1.09, H161 1.09, Ge11 1.97"}, "loewdin_charges_e": {"Ge11": 0.23, "Sn12": 0.32, "H159": -0.08, "C160": -0.67, "mean of all atoms": 0.03}, "gap_eV": {"r²SCAN+rVV10": 1.78, "HSE06-D3(BJ)": 2.17}, "band_edges_from_the_vacuum_eV": {"r²SCAN+rVV10": {"highest_filled": -5.04, "lowest_empty": -3.27}, "HSE06-D3(BJ)": {"highest_filled": -5.22, "lowest_empty": -3.05}}, "dipole_e_Å": 0.29}, {"state": "the path's start", "is": "a minimum", "energy_eV": 0.4, "lengths_Å": {"C160–H159": 2.8, "Ge11–C160": 1.96, "Sn12–H159": 2.04, "Ge11–H159": 1.64}, "other_bonds_since_the_reactants": "Ge11–Sn12 parted"}, {"state": "the saddle", "is": "a saddle", "energy_eV": 2.05, "lengths_Å": {"C160–H159": 1.56, "Ge11–C160": 2.21, "Sn12–H159": 2.31, "Ge11–H159": 1.65}, "angles_deg": {"Ge11–C160–H159": 48, "Sn12–H159–C160": 179}, "imaginary_wavenumber_per_cm": 1240, "stiff_vibrations_per_cm": [1432, 1451, 1626, 3030, 3119, 3158], "bonded_neighbours_Å": {"Ge11": "H159 1.65, C160 2.21, Ge27 2.44, Ge23 2.44, Sn12 2.90", "Sn12": "Ge28 2.70, Ge24 2.70, Ge11 2.90", "H159": "Ge11 1.65", "C160": "H161 1.09, H163 1.09, H162 1.09, Ge11 2.21"}, "loewdin_charges_e": {"Ge11": 0.2, "Sn12": 0.04, "H159": 0.16, "C160": -0.61, "mean of all atoms": 0.03}, "gap_eV": {"r²SCAN+rVV10": 1.74, "HSE06-D3(BJ)": 2.11}, "dipole_e_Å": 0.35}, {"state": "the path's end", "is": "a minimum", "energy_eV": 0.49, "lengths_Å": {"C160–H159": 1.09, "Ge11–C160": 3.42, "Sn12–H159": 4.34, "Ge11–H159": 3.09}, "bonded_neighbours_Å": {"Ge11": "Ge27 2.43, Ge23 2.43, Sn12 2.73", "Sn12": "Ge24 2.71, Ge28 2.71, Ge11 2.73", "H159": "C160 1.09", "C160": "H163 1.09, H161 1.09, H159 1.09, H162 1.09"}, "loewdin_charges_e": {"Ge11": 0.17, "Sn12": 0.08, "H159": 0.2, "C160": -0.64, "mean of all atoms": 0.03}, "gap_eV": {"r²SCAN+rVV10": 1.12, "HSE06-D3(BJ)": 1.51}, "dipole_e_Å": 0.22}, {"state": "the surface after the step", "is": "a minimum", "bonded_neighbours_Å": {"Ge11": "Ge23 2.43, Ge27 2.43, Sn12 2.73", "Sn12": "Ge28 2.71, Ge24 2.71, Ge11 2.73"}, "loewdin_charges_e": {"Ge11": 0.16, "Sn12": 0.08, "mean of all atoms": 0.03}, "gap_eV": {"r²SCAN+rVV10": 1.04, "HSE06-D3(BJ)": 1.43}, "band_edges_from_the_vacuum_eV": {"r²SCAN+rVV10": {"highest_filled": -5.06, "lowest_empty": -4.02}, "HSE06-D3(BJ)": {"highest_filled": -5.22, "lowest_empty": -3.79}}, "dipole_e_Å": 0.17}, {"state": "the leaving gas", "is": "a molecule of CH₄", "lengths_Å": {"C160–H159": 1.09}, "bonded_neighbours_Å": {"H159": "C160 1.09", "C160": "H161 1.09, H159 1.09, H162 1.09, H163 1.09"}, "loewdin_charges_e": {"H159": 0.21, "C160": -0.65, "mean of all atoms": 0.04}, "homo_lumo_gap_eV": {"r²SCAN+rVV10": 9.74, "HSE06-D3(BJ)": 10.18}}]}, "structures": {"about": "Positions in Å of the reacting groups and the atoms that hold them, with the vacuum along +z. The slab is periodic in its plane, so two bonded atoms may be printed a cell apart. The minima and saddles are r²SCAN+rVV10's.", "the path's start": "Ge11 8.26 8.00 15.37; Sn12 11.85 8.00 15.98; Ge23 8.09 5.96 14.05; Ge24 11.92 6.05 14.13; Ge27 8.09 10.04 14.05; Ge28 11.92 9.95 14.13; H159 9.82 8.00 15.88; C160 7.27 8.00 17.06; H161 7.50 8.91 17.62; H162 6.21 7.98 16.83; H163 7.53 7.12 17.64", "the saddle": "Ge11 8.71 8.00 15.13; Sn12 11.49 8.00 15.96; Ge23 8.11 5.91 14.03; Ge24 11.88 6.05 14.14; Ge27 8.11 10.09 14.03; Ge28 11.88 9.95 14.14; H159 9.30 8.00 16.67; C160 7.81 8.02 17.15; H161 7.93 8.98 17.65; H162 6.78 7.91 16.79; H163 8.05 7.19 17.81", "the path's end": "Ge11 9.00 8.00 15.04; Sn12 11.56 8.00 16.00; Ge23 8.08 5.97 14.08; Ge24 11.91 6.06 14.15; Ge27 8.10 10.03 14.05; Ge28 11.91 9.94 14.14; H159 7.68 9.00 17.65; C160 6.65 8.74 17.42; H161 6.21 9.50 16.78; H162 6.62 7.78 16.90; H163 6.08 8.67 18.34"}, "notes_on_the_results": {"doubts": ["As relaxed, the path's start differs from the surface as it was built and described: it has gained 1 Ge–H bond and has lost 1 Ge–Sn bond."]}, "run_times": ["relaxations with the learned potential PET-MAD and D3(BJ) (163 atoms): 47 s on 8 vCPUs (Intel Xeon).", "search for the step's paths with the learned potential PET-MAD and D3(BJ) (163 atoms): 5,256 s on 16 vCPUs (AMD EPYC).", "r²SCAN+rVV10 relaxation in our DFT code, with the learned potential PET-MAD choosing the steps, 4 runs (158 to 163 atoms): 151 to 523 s each on 16 vCPUs (AMD EPYC, Intel Xeon).", "r²SCAN+rVV10 single point in our DFT code, with a search for lower electronic states, 8 runs (158 to 163 atoms): 191 to 1,903 s each on 16 vCPUs (AMD EPYC, Intel Xeon).", "r²SCAN+rVV10 search for saddles and their ends in our DFT code, with the learned potential PET-MAD choosing the steps (163 atoms): 1,701 s on 16 vCPUs (Intel Xeon).", "r²SCAN+rVV10 relaxation of a molecule in our DFT code, with the learned potential PET-MAD choosing the steps (5 atoms): 23 s on 8 vCPUs (Intel Xeon).", "r²SCAN+rVV10 single point of a molecule in our DFT code, with a search for lower electronic states, 2 runs (5 atoms): 17 to 29 s each on 8 vCPUs (AMD EPYC, AMD EPYC 9755).", "rev-vdW-DF2 single point of a molecule in our DFT code, with a search for lower electronic states (5 atoms): 13 s on 8 vCPUs (AMD EPYC 9755).", "RPBE single point of a molecule in our DFT code, with a search for lower electronic states (5 atoms): 6 s on 8 vCPUs (AMD EPYC 9755).", "HSE06-D3(BJ) single point of a molecule in our DFT code, with a search for lower electronic states (5 atoms): 38 s on 8 vCPUs (Intel Xeon).", "rev-vdW-DF2 single point in our DFT code, with a search for lower electronic states (163 atoms): 470 s on 16 vCPUs (AMD EPYC 9755).", "RPBE single point in our DFT code, with a search for lower electronic states (163 atoms): 308 s on 16 vCPUs (Intel Xeon).", "HSE06-D3(BJ) single point in our DFT code, with a search for lower electronic states (163 atoms): 43 s on one H100.", "a run of our DFT code that needed more memory (163 atoms): 538 s on 60 vCPUs (AMD EPYC).", "r²SCAN+rVV10 single point in our DFT code, with a search for lower electronic states (163 atoms): 893 s on 32 vCPUs (AMD EPYC).", "rev-vdW-DF2 single points on 3 structures in our DFT code, with a search for lower electronic states (163 atoms): 1,025 s on 16 vCPUs (AMD EPYC 9755).", "RPBE single points on 3 structures in our DFT code, with a search for lower electronic states (163 atoms): 1,669 s on 16 vCPUs (Intel Xeon).", "HSE06-D3(BJ) single points on 3 structures in our DFT code, with a search for lower electronic states (163 atoms): 130 s on one H100.", "r²SCAN+rVV10 single points on 3 structures in our DFT code, with a search for lower electronic states (163 atoms): 1,883 s on 60 vCPUs (AMD EPYC).", "r²SCAN+rVV10 force constants by finite differences in our DFT code, 4 runs (158 to 163 atoms): 1,702 to 3,525 s each on 16 vCPUs (AMD EPYC, AMD EPYC 9755, Intel Xeon).", "r²SCAN+rVV10 force constants by finite differences in our DFT code (5 atoms): 105 s on 8 vCPUs (AMD EPYC 9755).", "single points of a molecule or a capped cluster in HSE06-D3(BJ), ωB97M-V, r²SCAN+rVV10, in a triple-zeta basis, in our DFT code, 3 runs (26 atoms): 34 to 37 s each on 16 vCPUs (AMD EPYC).", "single points of a molecule or a capped cluster in HSE06-D3(BJ), ωB97M-V, r²SCAN+rVV10, in a triple-zeta basis, in our DFT code, 2 runs (5 to 21 atoms): 8 to 93 s each on 8 vCPUs (Intel Xeon)."]}